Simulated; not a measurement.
{"formula": "Pd4S", "space_group": "P-42_1c", "property": "surface energy and work function", "of": {"face": "(1 0 0)", "terminations": ["Pd, with Pd at 0.43 Å and Pd at 0.61 Å beneath it as cut", "S, with Pd at 0.76 Å beneath it as cut"]}, "method": {"name": "r²SCAN on a slab", "program": "dft"}, "notes": ["The cut breaks 27.7 Pd–Pd (2.78 to 2.97 Å) and 13.8 Pd–S (2.34 to 2.49 Å) bonds per nm², for the two new faces together.", "The slab's two sides differ, so its energy and stress are their means, and any pair of numbers is in the order of the terminations.", "The slab is bare and stoichiometric. A learned potential (PET-OMat) chose its cut and starting positions, from which r²SCAN relaxed it, with its middle held."], "caution": "Some of these results are doubtful; see the notes after them.", "values": {"mean_surface_energy_J_per_m2": null, "work_function_eV": null}, "structure": {"cell": {"a": 5.151, "c": 5.616}, "sites": [["Pd", "8e", 0.1485, 0.2678, 0.3422], ["S", "2a", 0, 0, 0]], "relaxed_in": "r²SCAN", "starting_structure": "a calculated one from the Materials Project", "slab": {"atoms": 30, "thickness_A": 15.5, "surface_cell": {"a": 5.15, "b": 5.62, "gamma": 90.0}}}, "ground_state": {"method": "r²SCAN", "program": "dft", "energy_above_hull_meV_per_atom": 0, "magnetic_order": "none"}, "notes_on_the_results": {"notes": ["More than 3.5 Å below the face, neighbouring atoms move 0.7 Å against each other as the slab relaxes, so it may no longer be a piece of this crystal. So its figures are unreliable, and none is given as a value."], "on_the_method": {"known_error": "None applies, since it gives no value."}}, "run_times": {"this_property": ["The learned potential PET-OMat, first guess at the structure, which DFT may not use (10 atoms): 9 s on 4 vCPUs (AMD EPYC).", "The learned potential PET-OMat, screening and relaxations of candidate slabs, 3 runs (at most 112 atoms): from 45 s (1 face) to 5.8 min (12 faces) on 16 vCPUs (Intel Xeon), summing to 7.9 min.", "r²SCAN relaxation in a fixed cell, 7 runs (cell with vacuum): from 7.1 min (30 atoms, 35 k-points, 6 steps) to 36 min (60 atoms, 21 k-points, 17 steps) on 16 vCPUs, summing to 2.1 h.", "r²SCAN single point, 14 runs: from 14 s (10 atoms, 1,452 k-points) to 21 min (60 atoms, 48 k-points, cell with vacuum) on 16 vCPUs, summing to 58 min.", "Together these used 52 vCPU-hours.", "These runs were for 7 cuts of its faces together."]}}